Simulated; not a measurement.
{"formula": "Ti3NbIn2", "space_group": "P4/mmm", "property": "Bader charges", "method": {"name": "r²SCAN, with Bader's analysis of the density", "program": "our DFT code", "known_error": "In our tests on over 100 crystals, our DFT code's and VASP's mean charges of an element differed by 0.01 e in the median, and by about 0.3 e at most, in perchlorates, where our DFT code's match a calculation with all the electrons."}, "notes": ["Sites are numbered by element in the order of the structure's list, and are given only where an element's atoms differ by 0.05 e or more.", "A Bader charge is not an oxidation state: in a salt it's usually smaller, and in an alloy it also counts how the atoms share the space.", "Our own script averages the atoms' charges, and gives any maximum of the density on a bond between two like atoms of a non-metal or metalloid to those atoms.", "Electrons between the atoms, as in an electride, count as an atom's unless the density has a maximum there."], "structure": {"cell": {"a": 3.318, "c": 10.114}, "sites": [["Ti", "1a", 0, 0, 0], ["Ti", "2g", 0, 0, 0.3533], ["Nb", "1d", 0.5, 0.5, 0.5], ["In", "2h", 0.5, 0.5, 0.1787]], "relaxed_in": "r²SCAN", "starting_structure": "a calculated one from the Alexandria database"}, "values": {"mean_charges_e": {"Ti": 0.87, "Nb": -0.71, "In": -0.95}, "charges_of_unlike_sites_e": {"Ti1": 0.93, "Ti2": 0.84}, "mean_basin_volumes_Å3": {"Ti": 13.2, "Nb": 21.4, "In": 25.1}}, "ground_state": {"method": "r²SCAN", "program": "our DFT code", "energy_above_hull_meV_per_atom": 24, "magnetic_order": "none"}, "notes_on_the_results": {"notes": ["The remaining notes are on the crystal's structure and ground state.", "The crystal lies 24 meV per atom above another structure of this formula, one from Alexandria in space group Cmmm."]}, "run_times": {"this_property": ["Our DFT code, r²SCAN single point with Bader charges (6 atoms, 1,024 k-points): 34 s on 4 vCPUs (Intel Xeon)."]}}